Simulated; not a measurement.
{"step": "Ru(chd)(CO)3* + O* → Ru(cyclo[CH2CHCHCHCHCH])(CO)3* + OH*", "covered_by": "O*, 10 in the cell, or 5.9 a nm²", "abbreviations": {"chd": "1,3-cyclohexadiene, C6H8"}, "face": "Ru(10-15)", "about": "Part of a network of reactions for the thermal atomic layer deposition of Ru on itself. The slab was cut from the crystal at rev-vdW-DF2's lattice (a = 2.711, c = 4.276 Å), and is 7.2 Å thick, with its lowest 50% of atoms held. It has narrow (0001) terraces, between steps of both close-packed sorts. In rev-vdW-DF2's tests of this slab with Cl, CO and an adatom, a finer k-mesh than the energies' moved an energy of adsorption by up to 0.01 eV (0.6%), a wider cell (where the site was the same) by 0.01 eV (0.6%), and more held layers by 0.13 eV (7.0%), where the percentages are of those energies' mean size.", "method": "Plane-wave PAW DFT in our DFT code. rev-vdW-DF2 made the structures and vibrations, from starts that learned potentials proposed, and r²SCAN+rVV10, optB88-vdW and RPBE are single points on those structures. optB88-vdW is close kin to rev-vdW-DF2, so their agreement shows little. RPBE has no dispersion, so it binds large fragments too weakly, to the slab and to each other. A star marks what is adsorbed. Energies are electronic, with no zero-point energy unless they say so. PET-MAD ran with D3 dispersion. The slab is Ru100, with its lowest 50 atoms held, in a cell of 1.69 nm² by 25 Å, with a dipole correction. Its k-mesh is 2×2 shifted for structures and 2×2 shifted for energies, which are extrapolated from a Gaussian smearing of 0.2 eV. Each energy had a search for lower electronic states. rev-vdW-DF2's also tested for a magnet, and the other methods have spin only where it found one. In a bond or a structure the slab's atoms are marked (s) and the layer's (l), and z is from the slab's highest atom under the layer alone. Atoms count as bonded within 1.22 times the sum of their covalent radii plus 0.1 Å, and hollows of different stacking aren't told apart. Wavenumbers are with the slab held still, so by the reduced mass the stretch of a bond to one of its atoms is too low, by up to about half where that atom is much the lighter. The layer is held still too, so the stretch of a heavy atom's bond to one of its light atoms can be several times too low. The layer's copies are spectators, and whatever the equation names is added to them. Every structure has that same count, which stay whole on the slab but are arranged anew, and its energy is taken against the layer alone, as its own search arranged it, which needn't be the lowest way. What is added can squeeze the spectators into the rest of a small cell, which can cost more than on a wide face at this coverage. Only a metal atom that is added, bare or in a complex, may bond to spectators, and not if one of its ligands is their like. Any other bond to one counts as another species, and so as another step. Whether such a layer would form, or last at a process's temperature, isn't tested here. Each reactant and product is at its lowest found, in a cell of its own with the whole layer. But Ru(chd)(CO)3* was sought by landing the free molecule, so a lower form may lie behind a barrier. A path may pass through such a form, and the values still count from the given one.", "the_layer_alone_in_rev-vdW-DF2": {"copies_by_their_bonds": {"O to 3 Ru": 8, "O to 2 Ru": 2}}, "search": "The learned potential PET-MAD began 18 scans and 40 guesses with the bonds half made, tried tops in 64 further arrangements of the spectators, and refined the lowest. A further search put DFT's top on the clean face among the spectators. Another search began from a low pose of Ru(chd)(CO)3* that DFT had relaxed. DFT tried only the lowest few paths, and a lower one may exist. Moves between sites, of the spectators too, are taken to be faster than the step.", "known_errors": ["Against 15 barriers of small molecules on Ru, Rh, Ir and NiAl, derived from measurements (three are those of functionals that match molecular beams, one of them RPBE), the mean absolute error was 0.41 eV (46% of the mean size) in rev-vdW-DF2, 0.50 (55%) in r²SCAN+rVV10, 0.35 (39%) in optB88-vdW and 0.16 (18%) in RPBE. On average rev-vdW-DF2 put the 7 from the gas 0.56 eV (77%) too low, the 5 splittings on the surface 0.29 eV (31%) too low and the 3 recombinations 0.28 eV (22%) too high. In rev-vdW-DF2, 29 differences between them of over 0.2 eV (0.87 on average) were 58% off, and 86% had the right sign. So rev-vdW-DF2 missed our pass mark (0.2 eV and 25%, with differences under 50% off and 85% right in sign). RPBE met it. Trends between faces are barely tested. No measured case had a halogen, a precursor or a large ligand, or was on Mo or a silicide.", "In all 26 whole reactions that were checked against tabulated enthalpies (of metal halides, carbonyls and RuO₄), all four methods put the way from the gaseous precursor to the film too far uphill, by a mean 1.6 to 1.9 eV a molecule (47% to 57% of the mean size). Their spread doesn't show this error, and how it's shared among the steps is unknown.", "That check is of clean faces. Among spectators only two values were checked, water's binding among O on Ru and CO's barrier to burning among O on Rh (with 0.44 of a layer, against the measured 0.5), and the mean absolute error was 0.18 eV (20% of the mean size) in rev-vdW-DF2, 0.33 (37%) in r²SCAN+rVV10, 0.18 (21%) in optB88-vdW and 0.27 (30%) in RPBE. These are too few for a pass.", "A lower arrangement may exist. A fragment that is no step's reactant has seldom had such a start.", "Of 161 random states and tops on covered faces, a search twice as long from another seed found one lower by over 0.1 eV for 29 (18%), by 1.12 eV at most, and only a higher one for 25. It found one for 1 of the 2 that had none.", "In 14 random cases with no spin in the narrower cells, VASP's r²SCAN+rVV10 gave the saddles' heights over their two ends within 0.008 eV of this program's on average (1.0% of their mean size), and 0.04 eV at worst."], "outcome": "The top is a saddle that was converged on DFT's forces, with a negative curvature along its mode. DFT relaxations from its two sides gave the structures before and after it. Those could stop at 0.05 eV/Å, so either may be a shelf and no true minimum.", "top_above_the_reactants_eV": {"covered": {"rev-vdW-DF2": 1.27, "r²SCAN+rVV10": 1.23, "optB88-vdW": 1.42, "RPBE": 1.53, "range": "0.30 eV, 22% of their mean size (0.19 eV without RPBE)"}}, "rates": {"about": "By transition-state theory, at kT/h over the highest in free energy of the top and the two sides, with no tunnelling, diffusion or count of equivalent paths. Where two fragments meet, a constant is per site, and is to be multiplied by both coverages. The adsorbate's atoms vibrate harmonically on a rigid slab, with imaginary modes and those under 50 cm⁻¹ raised to that, which understates the entropy of what is loosely bound. They leave out the layer's own vibrations and the entropy of its arrangements. The products apart have no energy here, so no rise to them is counted.", "°C": [200, 300, 400], "forward": {"rev-vdW-DF2_zero_point_change_to_the_top_eV": -0.18, "rev-vdW-DF2_prefactor_over_the_top_at_300_°C_per_s": "3.0e+12", "log10_rate_constant_per_s": {"rev-vdW-DF2": [0.8, 2.9, 4.4], "r²SCAN+rVV10": [1.2, 3.2, 4.6], "optB88-vdW": [-0.8, 1.6, 3.3], "RPBE": [-2.0, 0.6, 2.4], "range": [3.2, 2.6, 2.2], "range_without_RPBE": [2.0, 1.6, 1.3]}}}, "in_rev-vdW-DF2": {"apart": {"Ru(chd)(CO)3*": "Ru to 3 Ru; C to 2 Ru (×2); C to 1 Ru; O to 1 Ru (×2)", "O*": "O to 3 Ru"}, "along_the_path": {"before": {"eV_against_the_top_on_the_structures_mesh": -0.71, "parting_C8–H9_Å": 1.1, "forming_H9–O22_Å": 2.38, "bonded": "Ru to 3 Ru; C to 3 Ru; C to 1 Ru; O to 1 Ru (×2); C to 2 Ru; O to 3 Ru"}, "top": {"eV_against_the_top_on_the_structures_mesh": 0.0, "parting_C8–H9_Å": 1.38, "forming_H9–O22_Å": 1.26, "bonded": "Ru to 3 Ru; C to 3 Ru; C to 1 Ru; O to 1 Ru (×2); C to 2 Ru; O to 3 Ru"}, "after": {"eV_against_the_top_on_the_structures_mesh": -0.48, "parting_C8–H9_Å": 2.44, "forming_H9–O22_Å": 0.99, "bonded": "Ru to 3 Ru; C to 3 Ru; C to 1 Ru; O to 1 Ru (×2); C to 2 Ru; O to 3 Ru"}}, "at_the_top": {"bonds_to_the_slab_Å": {"Ru1–Ru(s)": [2.79, 2.94, 3.04], "C16–Ru(s)": [2.0, 2.1, 2.13], "C18–Ru(s)": [2.02], "O19–Ru(s)": [2.31], "C20–Ru(s)": [2.1, 2.42], "O21–Ru(s)": [2.19], "O22–Ru(s)": [2.06, 2.11, 2.13]}, "own_bonds_Å": {"Ru1–C2": 2.16, "Ru1–C4": 2.28, "C2–C4": 1.44, "C4–C6": 1.42, "C6–C8": 1.41, "C8–H9": 1.38, "C8–C11": 1.52, "Ru1–C14": 2.3, "C2–C14": 1.41, "C11–C14": 1.51, "Ru1–C16": 2.43, "Ru1–O17": 2.33, "C16–O17": 1.26, "Ru1–C18": 1.96, "C18–O19": 1.22, "Ru1–C20": 1.98, "C20–O21": 1.23}, "bader_charge_e": -1.42, "bader_charges_e": {"Ru1": 0.68, "C2": -0.07, "C4": -0.09, "C6": -0.03, "C8": -0.12, "C11": 0.06, "C14": -0.07, "C16": 0.35, "O17": -1.1, "C18": 0.61, "O19": -1.09, "C20": 0.57, "O21": -1.07, "O22": -0.91}, "work_function_eV": {"the_layer_alone": 5.87, "with_it": 5.09}, "wavenumbers_cm-1": "1385i 76 78 100 109 130 144 160 180 186 196 241 246 271 299 307 315 331 348 372 378 410 417 436 440 450 462 527 543 560 576 604 630 747 828 851 864 924 935 958 963 981 991 1086 1117 1145 1148 1188 1234 1297 1312 1363 1379 1403 1429 1441 1480 1499 1547 2870 2997 3007 3056 3068 3098 3105", "to_the_nearest_spectators_Å": ["H5–O(l) 2.41", "C20–O(l) 2.66", "O22–O(l) 2.75"]}}, "notes": ["Ru(chd)(CO)3* is bound differently on the clean face (Ru to 3 Ru; C to 1 Ru (×2); C to 2 Ru (×2); O to 1 Ru (×2)), so the two faces' values are of unlike states.", "Some of the clean face's values are from a cell of another width."], "doubts": ["Some of these results are doubtful; see the notes after them."], "notes_on_the_results": {"doubts": ["Ru(chd)(CO)3* has a ligand that touches its Ru only by another atom than the usual C, which is 3.01 Å away.", "In rev-vdW-DF2 1 of 9 starts of Ru(chd)(CO)3* didn't stay as they were. The lowest of those became Ru(chd)(CO)2* + CO*, 0.20 eV above the given state, which may be short-lived.", "In rev-vdW-DF2 1 of 5 starts of Ru(chd)(CO)3* on the clean face didn't stay as they were. The lowest of those became Ru(chd)(CO)2* + CO*, 0.67 eV below the given state, which may be short-lived.", "On PET-MAD 11 of 64 starts of Ru(chd)(CO)3* on the clean face broke up, so it may split as it lands. Its state is only the lowest that stayed whole."]}, "run_times": ["a search for a fragment's layers with the learned potential PET-MAD (140 atoms): 4,876 s on 16 vCPUs (AMD EPYC).", "anneals by molecular dynamics, and relaxations with a learned potential, and not DFT (110 atoms): 48 s on one shared H100.", "relaxations with a learned potential, and not DFT (110 atoms): 1 s on one shared H100.", "rev-vdW-DF2 relaxation of a slab in our DFT code, 5 runs (110 atoms): 116 to 295 s each on 16 vCPUs (AMD EPYC, Intel Xeon).", "rev-vdW-DF2 single point on a slab in our DFT code, with a search for lower electronic states, 4 runs (110 to 132 atoms): 81 to 1,042 s each on 16 vCPUs (AMD EPYC, Intel Xeon).", "a search for a fragment's poses with the learned potential PET-MAD (121 atoms): 1,047 s on 16 vCPUs (AMD EPYC).", "a search for a step's saddles with the learned potential PET-MAD, 4 runs (122 to 132 atoms): 623 to 3,128 s each on 16 vCPUs (AMD EPYC, Intel Xeon).", "a search for a fragment's poses among spectators with the learned potential PET-MAD (131 atoms): 1,625 s on 16 vCPUs (AMD EPYC).", "rev-vdW-DF2 search for a saddle and its ends in our DFT code, with the learned potential PET-MAD choosing the steps, 3 runs (132 atoms): 1,169 to 2,426 s each on 16 vCPUs (AMD EPYC, Intel Xeon).", "r²SCAN+rVV10 single point on a slab in our DFT code, with a search for lower electronic states, 2 runs (110 to 132 atoms): 335 to 465 s each on 16 vCPUs (AMD EPYC, Intel Xeon).", "optB88-vdW single point on a slab in our DFT code, with a search for lower electronic states, 2 runs (110 to 132 atoms): 96 to 203 s each on 16 vCPUs (AMD EPYC, Intel Xeon).", "RPBE single point on a slab in our DFT code, with a search for lower electronic states, 2 runs (110 to 132 atoms): 61 to 62 s each on 16 vCPUs (AMD EPYC).", "rev-vdW-DF2 force constants of an adsorbate by finite differences in our DFT code, 4 runs (132 atoms): 1,437 to 1,987 s each on 16 vCPUs (AMD EPYC, Intel Xeon)."]}